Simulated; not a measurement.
{"formula": "GeI2", "space_group": "P-3m1", "property": "relaxed structure and ground state", "method": {"name": "r²SCAN-L", "program": "VASP 6.6.1", "in_general": "The crystal is relaxed with density functional theory in VASP, a plane-wave PAW code, using r²SCAN-L, a meta-GGA functional that takes the density's Laplacian in place of the orbitals' kinetic energy, with spin. DFT starts from a learned potential's guess (PET-MAD or PET-OMat) where that lies near the starting structure, and from the starting structure too where the guess goes far. A few collinear magnetic orders are tried wherever a moment survives, and the relaxation keeps the starting symmetry unless such an order lowers it. All this is at 0 K, for perfectly ordered crystals, without zero-point energy, spin–orbit coupling, a Hubbard U or long-range dispersion forces. VASP gives the energies, forces and stresses, and our own optimiser moves the atoms and the cell, with the stress corrected for the finite cutoff. With moments it converges badly in VASP at these settings. In our tests on 16 small magnets a tenth of its runs failed, and only four crystals had a result after four or more hours on 16 CPUs. Four elements that it doesn't take here converged in it to energies that seem too low by over 0.1 eV per atom, and a compound could do the same.", "caveats": ["Spin–orbit coupling, which is left out, may narrow this gap. In our tests on 207 iodides, pooled over methods from PBE and r²SCAN to hybrids and G₀W₀, it took 0.2 eV off the gap in the median, and up to 0.5.", "In our tests this functional took one or more elements, which it isn't run on, to energies that seem too low by over 0.1 eV per atom. A compound could do the same."]}, "structure": {"cell": {"a": 4.277, "c": 7.189}, "sites": [["Ge", "1a", 0, 0, 0], ["I", "2d", "1/3", "2/3", 0.2432]], "relaxed_in": "r²SCAN-L", "starting_structure": "a calculated one from the Materials Cloud three-dimensional crystals database, as copied in the data set Massive Atomic Diversity", "before_relaxation": {"space_group": "P-3m1", "cell": {"a": 4.191, "c": 6.873}, "sites": [["Ge", "1a", 0, 0, 0], ["I", "2d", "1/3", "2/3", 0.252]]}}, "values": {"volume_Å3_per_atom": 37.97, "density_g_per_cm3": 4.76, "formation_energy_eV_per_atom": -0.307, "band_gap_eV": 2.18, "least_direct_gap_eV": 2.3, "magnetic_order": "none"}, "notes_on_the_results": {"notes": ["Relaxed GeI₂: space group P-3m1, 3 atoms in the primitive cell, 37.97 Å³ per atom, 4.76 g/cm³", "Neighbours: Ge has 6 I at 3.03 Å [GeI₆ octahedron]. I has 3 Ge at 3.03 Å.", "The strongest bonds, judged by their lengths, form layers, and the shortest contact between those is I–I at 4.44 Å.", "Formation energy: −0.307 eV per atom, from Ge (space group Fd-3m) and solid I₂ (space group Cmce).", "Magnetism: no moments survive from a start with parallel spins.", "Band gap (r²SCAN-L): 2.18 eV, indirect, from a point near k = (0.1, 0.05, 0.43) to A. At their nearest, the two edges' k-points lie 0.23 Å⁻¹ apart. The least direct gap is 2.30 eV, at A. Spin–orbit coupling, which is left out, may narrow this gap. In our tests on 207 iodides, pooled over methods from PBE and r²SCAN to hybrids and G₀W₀, it took 0.2 eV off the gap in the median, and up to 0.5. Here k is in the reciprocal axes of the conventional cell."]}, "run_times": {"this_calculation": ["VASP, r²SCAN-L single point (3 atoms, 75 k-points, spin-polarised, light settings): 2.5 min on 4 vCPUs (AMD EPYC).", "The learned potential PET-OMat, finite-difference Hessian to precondition DFT's relaxation, 2 runs (3 atoms): 10 to 12 s each on 4 vCPUs (AMD EPYC).", "VASP, r²SCAN-L relaxation, 2 runs (3 atoms, 3 steps): 2.1 min (75 k-points) and 2.3 min (196 k-points) on 4 vCPUs (AMD EPYC).", "VASP, r²SCAN-L single point with band energies (3 atoms, 108 k-points, bands at 89 k-points): 2.5 min on 4 vCPUs (AMD EPYC).", "Together these used 39 vCPU-minutes."]}}